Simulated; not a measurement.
{"material": "amorphous SiO₂/largely crystalline HfO₂ with an oxide layer of Bi, at 10.9×10¹⁴ cations/cm²", "family": "thinner and thicker dipole layers between amorphous silica and largely crystalline hafnia", "design": {"dopant": "Bi", "codopant": null, "share": 50, "cations": 12}, "added_cations_1e14_per_cm2": {"Bi": 10.88}, "method": "Learned potentials made this structure. NEP89 quenched the two films, and PET-MAD relaxed them, and then, with every mass set to 25 u, melted the middle of the stack at 5000 K, held it at 3200 K for 4.5 ps, cooled it to 1400 K in 9 ps and then to 100 K, and relaxed it. r²SCAN in our DFT code at 500 eV (PAW, Γ point, dipole correction) then relaxed it for up to 12 steps, towards 0.12 eV/Å. Atoms tagged 0 stayed where the potentials put them, and those tagged 2 moved as one body. The undoped stacks' and crystalline oxides' values were calculated beforehand in our DFT code, with the same PAW files. A threshold shift is the vacuum step of a blank, which is the same stack with a layer of HfO₂, less this stack's. The blank's layer has as many cations as this one. What HSE06 adds to the blank is taken from a blank with eight. No cell was tested for whether bonds still join the silica to the hafnia.", "check_against_measurements": {"summary": "At these doses this method failed its check, on La, Al and Y. With 4 cations their shifts from the blank were 0.165 V off (root mean square), where predicting no shift gives 0.166, and with 12 they were 0.37 V off, against 0.29. From the stack with no layer, which wasn't the check's zero, they were 0.05 and 0.20 V off. At both doses the three came out in the measured order, and differences between them were 0.04 and 0.31 V off, against 0.26 and 0.47 for predicting none. The measured values were interpolated or scaled from other doses. The other elements, and the gap, thickness and energy, are unchecked.", "properties": {}}, "limits": "There is no silicon channel, gate metal or fixed charge, and the layer was put at the interface by hand. The potentials have no explicit long-range electrostatics. PET-MAD's energies favour large dipoles more than r²SCAN's do, so it probably exaggerates differences between layers. The slab's free faces can set its gap. The melt's height is fixed by an assumed volume for each oxide, which the added thickness mostly repeats.", "zero_of_the_shifts": "The blank only adds HfO₂ to HfO₂, which should shift nothing, yet its vacuum step lies 0.41 ± 0.05 V from that of the stack with no layer, for an unknown cause. So the zero of these shifts is unsure by about that much, and those from the blank were mostly more negative than the measured ones.", "cells": 127, "threshold_shift_V": {"mean": -0.987, "standard_error": 0.062}, "added_thickness_angstrom": {"mean": 4.644, "standard_error": 0.025}, "slab_gap_r2SCAN_plus_HSE06_opening_eV": {"mean": 3.928, "standard_error": 0.06}, "energy_per_cation_from_crystalline_oxide_eV": {"mean": -0.235, "standard_error": 0.02}, "single_cells_shifts_V": [-0.22, -0.39, -0.9, 0.83, -2.16, -1.96, -1.37, -2.17, -1.42, -0.21, -0.79, -0.26, -0.44, -0.91, 0.01, -1.55, -1.57, -1.06, -1.57, -0.64, -1.89, 0.03, -1.37, -1.27, -0.28, -0.91, -1.03, -1.41, -0.97, -0.94, -0.28, -1.03, -1.32, -2.16, -0.31, -1.34, -1.08, -1.52, -1.42, -0.22, -0.81, -0.92, -0.38, -1.36, -1.42, -0.33, -0.25, -0.48, -1.55, -2.08, -0.94, -1.36, 0.4, 0.37, -2.46, 0.17, -1.79, -1.02, -1.53, -0.98, -1.52, -1.1, -1.91, -2.0, -1.07, -1.51, -0.53, -1.19, 0.06, -0.96, -0.36, -1.48, -0.82, -0.95, -2.01, -0.53, -1.12, -2.13, -1.18, -0.85, -1.0, -0.28, -0.29, -1.05, -0.07, -0.04, -1.7, -0.71, -1.78, -0.56, -0.73, -0.99, -2.31, -1.4, -0.9, -1.08, 0.18, -1.32, -1.15, -1.48, -1.5, -2.3, -1.5, -2.05, -0.73, -0.85, -2.38, -1.47, 0.14, -0.37, -1.15, -0.49, -0.68, -0.93, -2.08, 0.17, -1.8, -0.31, -0.33, -0.43, -0.16, 0.13, 0.05, -0.79, -1.72, -1.31, -0.57], "report": "Means over 127 cells, each ± its standard error. Learned potentials melted, quenched and relaxed them, and r²SCAN relaxed their middles further.\nLeft out: 1 because an atom of the melt reached an outer face.\nThreshold shift from the blank: −0.99 ± 0.06 V. Single cells scatter by 0.70 V, with quartiles of −1.48, −0.99 and −0.41 V.\nThat is a dipole of −0.24 ± 0.02 D for each added cation, counted positive where the hafnia's side is positive.\nFrom the stack with no layer, the shift would be −0.58 ± 0.07 V. At this dose that zero came nearer the measurements, on the three elements that were compared.\nFormal ionic charges on the same atoms, with no electronic screening, would give −9.13 ± 0.53 V from the blank.\nIn 4 of the cells, HSE06 at fixed atoms moves the shift by −0.07 ± 0.01 V. That isn't included.\nNo measured shift was compared for Bi.\nBi: effective coordination number 3.8, with Bi–O bonds of 2.20 Å. Of its oxygens, 35% also bind Si and 51% Hf. Its depths have a standard deviation of 2.5 Å.\nAgainst the stack with no layer, Si–O–Si bridges change by −2.2 ± 0.2 a cell, and oxygens on just one Si by +4.5 ± 0.4. Against the blank, whose HfO₂ itself opens about two bridges, they change by +0.2 ± 0.2 and −0.3 ± 0.5.\nThickness added to the stack with no layer: +4.64 ± 0.03 Å. The melt was held 4.65 Å taller, by an assumed 42.7 Å³ for each added cation with its oxygen, so this thickness mostly repeats an input.\nGap of the whole slab: 3.93 ± 0.06 eV, against 5.10 in the blank. It is r²SCAN's mean of 3.07 eV, plus the 0.86 eV that HSE06 adds in 4 of the cells.\nIn r²SCAN the highest filled state lies 83% on O, 13% on Bi, with 19% in the two unmelted outer layers. In r²SCAN the lowest empty state lies 52% on Bi, 44% on O, with 1% in the two unmelted outer layers. A state's shares are as our DFT code divides it among the atoms, and another division would give other shares.\nEnergy to take in a cation from Bi₂O₃ (space group 14, relaxed in r²SCAN in VASP): −0.24 ± 0.02 eV. It includes what the fast quench leaves in the glass.\nThe blank's layer has as many cations as this one. What HSE06 adds to the blank is taken from a blank with eight. No cell was tested for whether bonds still join the silica to the hafnia.\nr²SCAN's root mean square force on the melted atoms was 0.21 eV/Å before it relaxed them. The largest force left in a cell has a median of 0.11 eV/Å, and is at most 2.16.", "run_times": ["melt and quench of 2 cells with the learned potential PET-MAD, 64 runs (174 atoms): 2,103 to 5,799 s each on 4 vCPUs (AMD EPYC, Intel Xeon).", "r²SCAN relaxation in our DFT code, 127 runs (174 atoms): 125 to 728 s each on 16 vCPUs (AMD EPYC, Intel Xeon).", "HSE06 single point in our DFT code, 4 runs (174 atoms): 515 to 901 s each on 16 vCPUs (AMD EPYC)."]}